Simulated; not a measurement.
{"formula": "Cs2AgBiBr6", "space_group": "Fm-3m", "property": "the gap and the moments in a hybrid functional", "method": {"name": "a hybrid functional, starting from the crystal as relaxed in r²SCAN+rVV10", "program": "dft", "settings": {"hybrid": "B3LYP"}, "run_in": "B3LYP", "as_run": ["The DFT code calculated the crystal as relaxed in r²SCAN+rVV10, with no atom moved, in B3LYP, which has 20% exact exchange at every range, with parameters fitted to molecules."], "in_general": "Bands and any moments are made self-consistent in the hybrid from the ground state's magnetic order, with atoms held and without spin–orbit coupling. The less a crystal screens, the more exact exchange it needs. In our tests against 125 nonmagnetic solids' measured gaps, HSE06 was mostly nearer where PBE0 gave under 5 eV, which averaged 0.5 too wide. PBE0 was nearer above. Beyond 6.5 eV both fell short. The DFT code gives the levels and the moments, and our own scripts find the band edges among them.", "caveats": ["Spin–orbit coupling, which is left out, may narrow this gap. In our tests on 266 insulators with bismuth, pooled over methods from PBE and r²SCAN to hybrids and G₀W₀, it took 0.45 eV off the gap in the median, and up to 1.7."]}, "notes": ["The DFT code calculated the crystal as relaxed in r²SCAN+rVV10, with no atom moved, in B3LYP, which has 20% exact exchange at every range, with parameters fitted to molecules."], "values": {"band_gap_by_B3LYP_in_eV": 2.4}, "structure": {"cell": {"a": 11.236}, "sites": [["Cs", "8c", 0.25, 0.25, 0.25], ["Ag", "4a", 0, 0, 0], ["Bi", "4b", 0.5, 0.5, 0.5], ["Br", "24e", 0.2472, 0, 0]], "relaxed_in": "r²SCAN+rVV10", "starting_structure": "a calculated one from the Materials Project"}, "notes_on_the_results": {"notes": ["Band gap (B3LYP): 2.40 eV, indirect, from X to L. The least direct gap is 3.55 eV, at a point near k = (0.73, 0.52, 0.26). Spin–orbit coupling, which is left out, may narrow this gap. In our tests on 266 insulators with bismuth, pooled over methods from PBE and r²SCAN to hybrids and G₀W₀, it took 0.45 eV off the gap in the median, and up to 1.7. r²SCAN+rVV10's own gap is 1.60 eV, and its least direct gap is 2.68 eV. Here k is in the reciprocal axes of the conventional cell."]}, "run_times": {"this_calculation": ["B3LYP single point with band energies (10 atoms, 3×3×3 k-mesh, bands at 4 k-points): 42 s on 16 vCPUs (Intel Xeon)."]}}